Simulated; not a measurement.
{"formula": "C4H12F10N2Th2", "space_group": "P2_1/c", "property": "band gap", "method": {"name": "HSE06, without phonons or spin–orbit coupling, but for the values that name the coupling", "program": "dft"}, "notes": ["The change that spin–orbit coupling makes to the gap is from HSE06 made self-consistent with it.", "HSE06's band edges weren't searched for again with the coupling, so its gap with that may really be narrower."], "caution": "The crystal's structure or ground state is in some doubt; see the notes after the results.", "structure": {"cell": {"a": 8.835, "b": 7.208, "c": 8.928, "beta": 104.89}, "sites": [["N", "4e", 0.0822, 0.1627, 0.071], ["H", "4e", 0.0061, 0.7389, 0.9657], ["H", "4e", -0.0023, 0.0869, 0.2639], ["H", "4e", 0.1295, 0.5727, 0.7124], ["H", "4e", 0.149, 0.1921, 0.864], ["H", "4e", 0.184, 0.2274, 0.133], ["H", "4e", 0.2117, 0.513, 0.4636], ["Th", "4e", 0.4289, 0.6466, 0.1544], ["C", "4e", 0.0303, 0.0188, 0.1677], ["C", "4e", 0.1126, 0.0801, 0.9281], ["F", "4e", 0.1631, 0.6443, 0.0816], ["F", "4e", 0.3492, 0.1539, 0.7377], ["F", "4e", 0.3624, 0.0777, 0.4555], ["F", "4e", 0.3753, 0.5342, 0.676], ["F", "4e", 0.388, 0.7038, 0.4031]], "relaxed_in": "r²SCAN+rVV10", "starting_structure": "a measured one from the Crystallography Open Database"}, "values": {"band_gap_eV": 9.06, "gap_type": "direct", "valence_top_at": "Γ", "conduction_bottom_at": "Γ", "least_direct_gap_eV": 9.06, "band_gap_with_spin_orbit_eV": 9.02, "least_direct_gap_with_spin_orbit_eV": 9.02}, "ground_state": {"method": "r²SCAN+rVV10", "program": "dft", "energy_above_hull_meV_per_atom": 47, "band_gap_eV": 7.28, "band_gap_with_spin_orbit_eV": 7.18, "magnetic_order": "none"}, "notes_on_the_results": {"notes": ["The remaining notes are on the crystal's structure and ground state.", "The ground state's band edges weren't searched for again with spin–orbit coupling, so its gap with that may be too wide."], "on_the_method": {"known_error": "In our tests on 19 halides to which it gave over 6 eV, HSE06 was 2 eV narrower than the measured gap on average."}}, "run_times": {"this_property": ["HSE06 single point with band energies, 2 runs (60 atoms): 31 s (8 k-points, bands at 2 k-points) and 36 s (12 k-points, bands at 7 k-points) on 16 vCPUs (AMD EPYC).", "HSE06+SOC single point with band energies (60 atoms, 8 k-points, bands at 2 k-points): 2.2 min on 32 vCPUs (AMD EPYC).", "Together these used 88 vCPU-minutes."]}}